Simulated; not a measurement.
{"formula": "RbAl2Br8", "space_group": "C2/m", "property": "electric field gradients and quadrupole couplings", "method": {"name": "r²SCAN+rVV10", "program": "dft", "known_error": "In our tests on 74 crystals, 83 quadrupole couplings of various elements lay typically 10% from the measured ones, and within 25% four times in five, though small ones can be far off."}, "notes": ["The gradients are for atoms at rest. Vzz is the tensor's principal value of largest size. A coupling is the size of eQVzz/h, for the isotope's tabulated quadrupole moment Q (Stone, IAEA, INDC(NDS)-0833, 2021). A site's number counts its element's sites in the structure's order."], "caution": "Some of these results are doubtful; see the notes after them.", "values": {"sites": {"Rb": {"Vzz_1e21_V_per_m2": 1.83, "asymmetry": 0.88, "isotope": "87Rb", "quadrupole_coupling_size_MHz": 5.91, "highest_NQR_line_MHz": 3.31}, "Al": {"Vzz_1e21_V_per_m2": 1.66, "asymmetry": 0.12, "isotope": "27Al", "quadrupole_coupling_size_MHz": 5.88, "highest_NQR_line_MHz": 1.76}, "Br1": {"Vzz_1e21_V_per_m2": 29.8, "asymmetry": 0.14, "Vzz_axis": "towards a neighbouring Al", "isotope": "79Br", "quadrupole_coupling_size_MHz": 222, "highest_NQR_line_MHz": 112}, "Br2": {"Vzz_1e21_V_per_m2": 29.2, "asymmetry": 0.23, "Vzz_axis": "towards a neighbouring Al", "isotope": "79Br", "quadrupole_coupling_size_MHz": 218, "highest_NQR_line_MHz": 110}, "Br3": {"Vzz_1e21_V_per_m2": 28.7, "asymmetry": 0.91, "Vzz_axis": "at 27° to its shortest bond (to Al)", "isotope": "79Br", "quadrupole_coupling_size_MHz": 215, "highest_NQR_line_MHz": 121}}}, "structure": {"cell": {"a": 13.736, "b": 6.607, "c": 8.835, "beta": 111.85}, "sites": [["Rb", "2a", 0, 0, 0], ["Al", "4i", 0.204, 0, 0.6718], ["Br", "4i", 0.1828, 0, 0.4029], ["Br", "4i", 0.377, 0, 0.8417], ["Br", "8j", 0.1096, 0.2566, 0.7373]], "relaxed_in": "r²SCAN+rVV10", "starting_structure": "a calculated one from the Alexandria database"}, "ground_state": {"method": "r²SCAN+rVV10", "program": "dft", "energy_above_hull_meV_per_atom": 82, "magnetic_order": "none", "kind_of_order_is_decided_in_this_method": false}, "notes_on_the_results": {"notes": ["By Löwdin's projections, Br1's p orbital along the axis of Vzz holds 1.63 electrons, and the two across it 1.89 each on average; Br2's p orbital along the axis of Vzz holds 1.63 electrons, and the two across it 1.91 each on average; Br3's p orbital along the axis of Vzz holds 1.58 electrons, and the two across it 1.85 each on average. These counts move charge from anions to cations, so they compare only between sites with like neighbours, and to about 0.03 electron. In our tests such counts followed large changes of a gradient, but not always those of about 10%.", "At Rb and Al, a coarser mesh of k-points may change the gradient by up to a quarter, or by 0.04 × 10²¹ V/m² where it is small.", "Where the asymmetry is near 1, Vzz's sign and axis say little.", "The remaining notes are on the crystal's structure and ground state.", "The crystal's relaxation moved far from the starting structure.", "The crystal's strongest bonds, judged by their lengths, formed chains before its relaxation, and now form a three-dimensional network.", "The magnetic order is undecided, since the lowest states are too close to rank with confidence.", "The ground state's Fermi level lies about 0.2 eV below a gap of about 4.4 eV, with 1 hole between them for every 11 atoms.", "In our runs, under 1% of the halogen-rich crystals that began from a measured structure were metals without moments. So the real crystal may distort, split its valences or take moments, and have a gap, though HSE06 seldom opened one in such a metal's own structure."]}, "run_times": {"this_property": ["r²SCAN+rVV10 single point with electric field gradients, 2 runs (11 atoms): 7 s (240 k-points) and 23 s (480 k-points) on 16 vCPUs.", "r²SCAN+rVV10 single point (11 atoms, 240 k-points): 26 s on 16 vCPUs (Intel Xeon).", "Together these used 15 vCPU-minutes."]}}